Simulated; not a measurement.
{"formula": "Ta5Mn", "space_group": "P4/mmm", "property": "optical response and colour of a metal", "method": {"name": "r²SCAN", "program": "dft", "known_error": "In our tests on 21 metals, its reflectance near 633 nm missed the measured one by 4 percentage points in the median, but by 19 to 28 in copper, TiN and AuAl₂, and in an earlier test by 38 in VN."}, "notes": ["The spectrum is that of independent particles, without local fields or spin–orbit coupling. The free electrons' damping isn't calculated, but taken as 0.1 eV. The transitions between bands are smeared by 0.1 eV, and their lifetimes, which would smooth peaks and dips, are left out.", "A reflectance is a flat surface's at normal incidence, and the colour is that of its mirror reflection in daylight. They and ε are means over polarisations. The film is free-standing and has that mean ε, and the sunlight is AM1.5G. The sphere is far smaller than the wavelength, and a value for a range is a mean over photon energy.", "The lowest plasmon is taken as the first energy at which ε₁ rises through zero with an ε₂ under 2, or under 5 if that zero is sharp. The strongest peak of energy loss can lie far higher. Over 8 eV ε₁ often grazes zero, so the plasmon can be many eV wide, and another zero could have counted. Its energy hasn't been tested against measurement."], "structure": {"cell": {"a": 3.18, "c": 9.949}, "sites": [["Ta", "1a", 0, 0, 0], ["Ta", "2g", 0, 0, 0.3507], ["Ta", "2h", 0.5, 0.5, 0.1721], ["Mn", "1d", 0.5, 0.5, 0.5]], "relaxed_in": "r²SCAN", "starting_structure": "a calculated one from the Alexandria database"}, "values": {"unscreened_plasma_energy_of_free_electrons_eV": 6.44, "least_unscreened_plasma_energy_over_polarisations_eV": 4.3, "polarisation_of_plasmon_and_onset": "across c", "lowest_plasmon_eV": 21.84, "interband_onset_eV": null, "reflectance_percent": {"450 nm": 53, "550 nm": 55, "633 nm": 57, "650 nm": 57}, "permittivity_at_633_nm": {"ε1": -1.6, "ε2": 23}, "interband_ε2": {"0.5 eV": 87, "0.75 eV": 37, "1 eV": 20, "1.25 eV": 21, "1.5 eV": 25, "2 eV": 22, "3 eV": 18, "5 eV": 14}, "plasmonic_quality_−ε1/ε2_at_633_nm": 0.07, "colour_CIELAB": {"L*": 79, "a*": 1, "b*": 2, "C*": 2}, "sunlight_absorbed_by_an_opaque_piece_percent": 36, "daylight_through_a_10_nm_film_percent": 21, "width_of_hyperbolic_range_eV": 0.0, "absorption_of_a_small_sphere_in_water_um2_per_um3": {"400 to 700 nm": 13, "700 to 1350 nm": 5.1}, "mean_interband_ε2_from_800_to_2500_nm": 32}, "ground_state": {"method": "r²SCAN", "program": "dft", "energy_above_hull_meV_per_atom": 52, "magnetic_order": "none"}, "notes_on_the_results": {"notes": ["The free electrons' plasma energy is 6.44 eV (7.3 across c and 4.3 along c). The plasmon is given for light polarised across c, where the crystal conducts best. That polarisation's ε₁ first rises through zero at 4.21 eV, but with an ε₂ of 11 that is too damped to count as a plasmon. The lowest zero that is sharp, or has little loss, is the plasmon at 21.84 eV.", "Up to 8 eV, the mean ε₂ of the transitions between bands has a local peak of 25 at 1.6 eV. For light polarised across c, the ε₂ of the transitions between bands is already over 1 at 0.3 eV, the lowest energy that is looked at, so no onset is given. A clear window, in which it stays under 1 just above the plasmon, is looked for only where the plasmon lies under 5 eV.", "The absorption of a small sphere of it in water has no strong, clear peak between 0.5 and 5 eV, but rises to 37 μm² per μm³ by 5 eV. The sphere's plasmon needs ε₁ near −3.5 and a small ε₂.", "From 2.03 eV to 3.47 eV, ε₁ is negative for one polarisation and positive for another, and that is the widest of several such stretches. But to count as hyperbolic it has to be larger in size than ε₂ in both, and no such range is 0.05 eV wide. Within that stretch it comes nearest at 2.68 eV, where ε is −3.1 + 19i across c and 3.7 + 18i along c."]}, "run_times": {"this_property": ["r²SCAN single point with independent-particle optics (6 atoms, 588 k-points, 147-point k-mesh for the optics, 103 bands, k·p interpolation between the k-points): 49 s on 4 vCPUs (AMD EPYC)."]}}